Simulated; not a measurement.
{"formula": "Y5Co2Si", "space_group": "I4/mcm", "property": "orbital make-up of the electronic states", "method": {"name": "r²SCAN, with Löwdin's projections of the states", "program": "our DFT code", "known_error": "In our tests on 61 crystals, our DFT code and VASP agreed within 0.05 eV on a centre and 1 point on a share nine times in ten, but another choice of orbitals often changes a share by 10 to 60% of itself, and typically moves a centre by 0.1 eV, or by 0.3 for an early metal's d and 0.7 for a metal's p."}, "notes": ["Our DFT code projects the states on free atoms' orbitals, made orthogonal by Löwdin's method, and our own script averages over energy, so counts and shares are approximate.", "A shell's centre is the mean energy of the middle 80% of its filled states, over all its element's atoms, and its marks are the means around their 10% and 90% points. Its count includes its share of the bonds, so a formally empty shell has one too.", "Energies are from the Fermi level, and states are counted down to −12 eV, or −17 for Y 4d and Si 3p. A shell may have gaps between its marks, so its centre is a mean and needn't be a level. Weight in a distant band can pull a mark far out, and the centre too.", "Densities of states are of both spins, and are converged to about 5%, except beside narrow peaks and in dips. Those at the Fermi level are averaged over about 0.1 eV, so beside a steep edge they take in its tail.", "The rest of the states lies in shells that aren't named, such as most elements' outer s, or in no orbital, as between the atoms. Most metals' empty p shells aren't projected on, so their neighbours' counts and shares take in part of that weight.", "The d shell of Y is wide enough to take in part of the neighbours' states, so its weight in the filled states and at the Fermi level can be too high.", "The remaining notes are on the crystal's structure and ground state.", "r²SCAN puts the magnetic metals Cr, Fe and Co too low in energy beside many of their compounds, so one that has been made can seem unstable, most of all where that element is among its competing phases.", "r²SCAN can give a metal moments that are too large, or that the real one lacks, and can choose the wrong order."], "structure": {"cell": {"a": 7.419, "c": 13.709}, "sites": [["Y", "4c", 0, 0, 0], ["Y", "16l", 0.1701, 0.6701, 0.1419], ["Co", "8h", 0.393, 0.893, 0], ["Si", "4a", 0, 0, 0.25]], "relaxed_in": "r²SCAN", "starting_structure": "a calculated one from the Alexandria database"}, "values": {"filled_shells": {"Y 4d": {"electrons_per_atom": 2.1, "centre_eV": -1.62, "lower_mark_eV": -3.7, "upper_mark_eV": -0.3}, "Co 3d": {"electrons_per_atom": 7.8, "centre_eV": -1.95, "lower_mark_eV": -3.2, "upper_mark_eV": -0.8}, "Si 3p": {"electrons_per_atom": 3.3, "centre_eV": -2.15, "lower_mark_eV": -3.3, "upper_mark_eV": -0.7}}, "states_at_the_fermi_level_per_eV_per_atom": 0.62, "mean_states_per_eV_per_atom_in_ranges_from_the_fermi_level": {"−1.5 to 0 eV": 0.99, "−0.3 to 0 eV": 0.79, "0 to 0.3 eV": 0.57, "0 to 1.5 eV": 1.14}, "shares_at_the_fermi_level_percent": {"Y 4d": 63, "Co 3d": 17, "Si 3p": 5, "the rest": 16}, "states_at_the_fermi_level_per_eV_per_atom_of_its_element": {"Y 4d": 0.63, "Co 3d": 0.42, "Si 3p": 0.23}}, "ground_state": {"method": "r²SCAN", "program": "our DFT code", "energy_above_hull_meV_per_atom": 52, "magnetic_order": "antiferromagnetic"}, "notes_on_the_results": {"notes": ["Within 1.5 eV of the Fermi level the density of states, per eV and atom and averaged over about 0.1 eV, is highest (1.54) at +0.90 eV. Within 1.5 eV of the Fermi level it is lowest (0.54) at +0.10 eV."]}, "run_times": {"this_property": ["Our DFT code, r²SCAN single point with density of states (32 atoms, 100 k-points, 448-point k-mesh for the density of states, spin-polarised): 5.2 min on 16 vCPUs (AMD EPYC)."]}}